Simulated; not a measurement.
{"formula": "VPd9Al2", "space_group": "P4/mmm", "property": "electric field gradients and quadrupole couplings", "method": {"name": "r²SCAN", "program": "our DFT code", "known_error": "In our tests on 74 crystals, none a known magnet or with a U, 83 quadrupole couplings lay typically 10% from the measured ones, but small ones can be far off, and in four salts with nearly degenerate d orbitals Fe's Mössbauer splittings were mostly 1.6 to 3 times too large."}, "notes": ["The gradients are for atoms at rest. Vzz is the tensor's principal value of largest size. A coupling is the size of eQVzz/h, for the isotope's tabulated quadrupole moment Q (Stone, IAEA, INDC(NDS)-0833, 2021). A site's number counts its element's sites in the structure's order.", "The gradients are those of the magnetic state, whose order, uneven filling of the orbitals or slight distortion can give a site a gradient or an asymmetry that the structure's symmetry forbids. Where it makes a site's atoms differ, the largest is given. An NQR line leaves out the hyperfine field of that order, which would split it.", "The remaining notes are on the crystal's structure and ground state.", "r²SCAN can give a metal moments that are too large, or that the real one lacks, and can choose the wrong order."], "caution": "Some of these results are doubtful; see the notes after them.", "values": {"sites": {"V": {"Vzz_1e21_V_per_m2": 1.43, "asymmetry": 0.0, "isotope": "51V", "quadrupole_coupling_size_MHz": 1.8, "highest_NQR_line_MHz": 0.387}, "Pd1": {"Vzz_1e21_V_per_m2": -8.18, "asymmetry": 0.0, "isotope": "105Pd", "quadrupole_coupling_size_MHz": 131, "highest_NQR_line_MHz": 39.2}, "Pd2": {"Vzz_1e21_V_per_m2": -6.57, "asymmetry": 0.04, "isotope": "105Pd", "quadrupole_coupling_size_MHz": 105, "highest_NQR_line_MHz": 31.4}, "Pd3": {"Vzz_1e21_V_per_m2": -5.68, "asymmetry": 0.0, "isotope": "105Pd", "quadrupole_coupling_size_MHz": 90.6, "highest_NQR_line_MHz": 27.2}, "Pd4": {"Vzz_1e21_V_per_m2": -6.33, "asymmetry": 0.08, "isotope": "105Pd", "quadrupole_coupling_size_MHz": 101, "highest_NQR_line_MHz": 30.3}, "Al": {"Vzz_1e21_V_per_m2": 0.05, "asymmetry": 0.0, "Vzz_axis": "along c", "isotope": "27Al", "quadrupole_coupling_size_MHz": 0.168, "highest_NQR_line_MHz": 0.05}}}, "structure": {"cell": {"a": 3.867, "c": 11.619}, "sites": [["V", "1a", 0, 0, 0], ["Pd", "1c", 0.5, 0.5, 0], ["Pd", "2e", 0, 0.5, 0.5], ["Pd", "2h", 0.5, 0.5, 0.3319], ["Pd", "4i", 0, 0.5, 0.1643], ["Al", "2g", 0, 0, 0.3384]], "relaxed_in": "r²SCAN", "starting_structure": "a calculated one, made by putting other elements into a structure from the Materials Project or the Crystallography Open Database and relaxing it with the learned potential PET-OMat"}, "ground_state": {"method": "r²SCAN", "program": "our DFT code", "energy_above_hull_meV_per_atom": 16, "magnetic_order": "antiferromagnetic"}, "notes_on_the_results": {"notes": ["At Al, a coarser mesh of k-points changes the gradient by 25%.", "By Löwdin's projections, Al's p orbital along the axis of Vzz holds 0.70 electrons, and the two across it 0.68 each on average. These counts move charge from anions to cations, so they compare only between sites with like neighbours, and to about 0.03 electron. In our tests an imbalance of under 0.2 electron followed the gradient poorly.", "The gradient at Pd1, Pd2, Pd3 and Pd4 is what is left of large parts that cancel. In our repeats of gradients over 0.3 × 10²¹ V/m² that passed our other checks, our DFT code's and VASP's sizes differed by over a quarter at 3 of 36 sites of Pd and 12 of 55 of Pt.", "At V, Pd1, Pd2, Pd3 and Pd4, a coarser mesh of k-points may change the gradient by up to a quarter, or by 0.04 × 10²¹ V/m² where it is small."]}, "run_times": {"this_property": ["Our DFT code, r²SCAN single point with electric field gradients, 2 runs (24 atoms, spin-polarised): 2.1 min (294 k-points) and 3.2 min (576 k-points) on 16 vCPUs (AMD EPYC).", "Our DFT code, r²SCAN single point (24 atoms, 294 k-points, spin-polarised): 2.1 min on 16 vCPUs (AMD EPYC).", "Together these used 2.0 vCPU-hours."]}}